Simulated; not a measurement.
{"formula": "La2RuRhB2N2", "space_group": "P-4m2", "property": "optical response and colour of a metal", "method": {"name": "r²SCAN", "program": "dft", "known_error": "In our tests on 21 metals, its reflectance near 633 nm missed the measured one by 4 percentage points in the median, but by 19 to 28 in copper, TiN and AuAl₂, and in an earlier test by 38 in VN."}, "notes": ["The spectrum is that of independent particles, without local fields or spin–orbit coupling. The free electrons' damping isn't calculated, but taken as 0.1 eV. The transitions between bands are smeared by 0.1 eV, and their lifetimes, which would smooth peaks and dips, are left out.", "A reflectance is a flat surface's at normal incidence, and the colour is that of its mirror reflection in daylight. They and ε are means over polarisations. The film is free-standing and has that mean ε, and the sunlight is AM1.5G. The sphere is far smaller than the wavelength, and a value for a range is a mean over photon energy.", "r²SCAN misplaces the f levels of La, so the transitions from or to them are unreliable.", "The lowest plasmon is taken as the first energy at which ε₁ rises through zero with an ε₂ under 2, or under 5 if that zero is sharp. The strongest peak of energy loss can lie far higher. Over 8 eV ε₁ often grazes zero, so the plasmon can be many eV wide, and another zero could have counted. Its energy hasn't been tested against measurement."], "values": {"unscreened_plasma_energy_of_free_electrons_eV": 4.18, "least_unscreened_plasma_energy_over_polarisations_eV": 2.4, "polarisation_of_plasmon_and_onset": "across c", "lowest_plasmon_eV": 12.44, "interband_onset_eV": null, "reflectance_percent": {"450 nm": 37, "550 nm": 43, "633 nm": 47, "650 nm": 47}, "permittivity_at_633_nm": {"ε1": 3.7, "ε2": 13}, "interband_ε2": {"0.5 eV": 29, "0.75 eV": 16, "1 eV": 15, "1.25 eV": 14, "1.5 eV": 12, "2 eV": 13, "3 eV": 12, "5 eV": 5.8}, "colour_CIELAB": {"L*": 72, "a*": 1, "b*": 7, "C*": 7}, "sunlight_absorbed_by_an_opaque_piece_percent": 49, "daylight_through_a_10_nm_film_percent": 34, "width_of_hyperbolic_range_eV": 0.0, "absorption_of_a_small_sphere_in_water_um2_per_um3": {"400 to 700 nm": 19, "700 to 1350 nm": 7.8}, "mean_interband_ε2_from_800_to_2500_nm": 16}, "structure": {"cell": {"a": 3.839, "c": 7.623}, "sites": [["La", "2g", 0, 0.5, 0.3266], ["Ru", "1a", 0, 0, 0], ["Rh", "1b", 0.5, 0.5, 0], ["B", "2g", 0, 0.5, 0.8493], ["N", "2g", 0, 0.5, 0.6564]], "relaxed_in": "r²SCAN", "starting_structure": "a calculated one from the Open Quantum Materials Database"}, "ground_state": {"method": "r²SCAN", "program": "dft", "energy_above_hull_meV_per_atom": 15, "magnetic_order": "none"}, "notes_on_the_results": {"notes": ["The free electrons' plasma energy is 4.18 eV (4.8 across c and 2.4 along c). The plasmon is given for light polarised across c, where the crystal conducts best. That polarisation's ε₁ first rises through zero at 2.33 eV, but with an ε₂ of 7.5 that is too damped to count as a plasmon. The lowest zero that is sharp, or has little loss, is the plasmon at 12.44 eV.", "For light polarised across c, the ε₂ of the transitions between bands is already over 1 at 0.3 eV, the lowest energy that is looked at, so no onset is given. A clear window, in which it stays under 1 just above the plasmon, is looked for only where the plasmon lies under 5 eV.", "At 633 nm, by axis, ε is −1.5 + 9.8i across c and 14 + 20i along c. Depending on the polarisation, it reflects 45% across c and 49% along c, a contrast of 4 points.", "The absorption of a small sphere of it in water has no strong, clear peak between 0.5 and 5 eV, but rises to 51 μm² per μm³ by 5 eV. The sphere's plasmon needs ε₁ near −3.5 and a small ε₂.", "From 0.41 eV to 2.32 eV, ε₁ is negative for one polarisation and positive for another, and that is the widest of several such stretches. But to count as hyperbolic it has to be larger in size than ε₂ in both, and no such range is 0.05 eV wide. Within that stretch it comes nearest at 0.88 eV, where ε is −21 + 21i across c and 12 + 12i along c."]}, "run_times": {"this_property": ["r²SCAN single point with independent-particle optics (8 atoms, 512 k-points, 108 bands, k·p interpolation between the k-points): 1.7 min on 4 vCPUs (AMD EPYC)."]}}